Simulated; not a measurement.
{"what": "The least recoil energy that knocks F off a surface, as in sputtering and in the ion step of plasma atomic layer etching", "surface": "Si(100)-(2×1), with one H on each dimer atom, then modified (added HF: 3 in the cell, or 2.5 per nm²)", "kick": "It's given to the F atom, along the outward normal.", "series": "Other records change the material, its ending, the modifier, its coverage, the kicked atoms or the angle.", "method": "Born–Oppenheimer molecular dynamics in plane-wave PAW DFT, with r²SCAN in VASP, a cutoff of 400 eV and no dipole correction. It has a shifted 2×2 mesh, Gaussian smearing of 0.08 eV, whose free energy it follows, and the PAW files F, H and Si.", "search": "The kicked atoms are given one common velocity, and the rest start still, at 0 K. Velocity Verlet moves them on VASP's forces, with no thermostat and a time step that keeps each move under about 0.1 Å. As bonds stretch, the electrons are solved again from spin-polarised starts, and a lower state is taken. A trial near the threshold then goes back to about where that state became the lower. The energy that it still gains is added to the outward motion of the kicked atoms and their ligands. A trial ends once the leading atom has turned back, or has come clear, with whatever it carries, by 2.5 Å more than the covalent radii's sum and at least 4 Å, or by 0.8 Å less once it's over the whole slab and pulled by under 0.2 eV/Å. One that does neither in 1.6 ps or 700 steps, or that nears the slab's next image, counts as not leaving. One that is clear counts as leaving if it has energy to spare. That is its kinetic energy along the normal, less the binding that remains and the numerical drift of the total energy, of which a hot molecule, or one with atoms that weren't kicked, is charged only its rise's share. The binding comes from the slab and the fragment calculated apart, each neutral and as it stands. Kicks are tried until one that takes it off and one that doesn't lie within 6%. That assumes that a stronger kick never does less, which can fail where the atom runs into others or can take them with it. Where that seemed likely, a weaker kick was tried too.", "limits": "This is one site and one direction, and counts only the first flight. What leaves is taken to be neutral, and the electrons stay in their lowest state that was found. Their total spin is free to change, which a real flight may be too quick for, and would then cost more. There are no vibrations, which would spread the threshold, and no spin–orbit coupling, which would lower it for a heavy open-shell atom. It isn't the ion energy at which sputtering begins, since an ion passes on only part of its energy, and that has to be turned outwards.", "check_against_measurements": "Three thresholds in r²SCAN were checked against electron-beam damage. A threshold's largest part is the energy to free an atom, which was checked by 24 elements' cohesive energies, without zero-point or spin–orbit terms. In r²SCAN those are a mean of 0.36 eV (6%) off, and the differences between elements 0.51 eV (25%), of which 94% have the right sign. The three thresholds meet the marks that were set beforehand, but those differences miss theirs, of 20%, so a comparison between elemental solids is rough. Its bonds to other elements weren't checked.", "slab": "F₃H₂₇Si₅₆, over 118 Å². The slab was cut from the bulk crystal, with 7 atomic layers and an H-capped back. The lowest 2 layers and their H are held. Of the surface before its modification: This is the flat monohydride, whereas a wafer that was last cleaned in HF is rougher and richer in H. The modified layer is the lowest, in r²SCAN+rVV10 in our DFT code, of those that learned potentials proposed after 4,698 trial structures. A plasma leaves a layer that is less ordered, and often thicker. Its lattice is r²SCAN+rVV10's, from our DFT code. Its free atoms were relaxed in r²SCAN in VASP, to a largest force of 0.03 eV/Å.", "threshold_in_r²SCAN": {"eV": 4.98, "between_eV": [4.877, 5.077], "found": "as the middle of those two kicks, to within 2.0%", "the_F_leaves_just_above_it_as": "F₃Si"}, "the_kicked_atoms": {"about": "In r²SCAN, before the kick. Bonds are judged by distance, up to 1.25 times the covalent radii's sum, but none is counted between a compound's cations, and only one for an H on a non-metal. Bader's charges scatter by about 0.1 e between like atoms, and divide a bond between the host's own atoms unreliably.", "kicked_mass_Da": 19.0, "depth_of_the_F_under_the_highest_atom_Å": 0.0, "bonds_to_the_rest_Å": {"F–Si": [1.59]}, "Bader_charges_e": {"the_kicked_F": -0.84, "mean_of_the_atoms_that_hold_it": {"Si": 2.13}}, "the_slab's_gap_on_these_k_points_eV": 1.87}, "frozen_removal_energy": {"about": "The energy to take the kicked atoms far away with every atom frozen, theirs and the slab's, as single points on the r²SCAN structure. The slab and the free atoms are each neutral, and each the lowest that a few starting spins led to. The other methods start from r²SCAN's electronic states, and only rVV10 has long-range dispersion. Nothing relaxes, so it's more than a desorption energy.", "eV": {"r²SCAN": 6.64, "r²SCAN+rVV10": 6.69, "PBEsol": 6.94, "RPBE": 6.3, "HSE06": 6.5}, "the_methods": "agree that it costs energy", "spread_eV": 0.64, "spread_%_of_r²SCAN's": 9.6, "moments_in_r²SCAN_μB": {"free F": 1, "the slab that is left": 1.0}}, "trials_in_r²SCAN": [{"kick_eV": 3.682, "outcome": "the F turned back", "after_fs": 118, "steps_calculated": 79, "highest_rise_Å": 1.77, "drift_of_the_total_energy_%_of_the_kick": 4.3}, {"kick_eV": 4.324, "outcome": "the F turned back", "after_fs": 130, "steps_calculated": 87, "highest_rise_Å": 2.04, "drift_of_the_total_energy_%_of_the_kick": 4.1}, {"kick_eV": 4.685, "outcome": "the F turned back", "after_fs": 164, "steps_calculated": 110, "highest_rise_Å": 2.23, "gained_by_changes_of_spin_state_eV": 0.03, "drift_of_the_total_energy_%_of_the_kick": 5.0}, {"kick_eV": 4.877, "outcome": "the F turned back", "after_fs": 231, "steps_calculated": 157, "highest_rise_Å": 2.53, "gained_by_changes_of_spin_state_eV": 0.03, "drift_of_the_total_energy_%_of_the_kick": 5.9}, {"kick_eV": 5.077, "outcome": "F₃Si leaves", "after_fs": 383, "steps_calculated": 258, "highest_rise_Å": 3.17, "binding_that_remains_eV": 0.04, "spare_eV": 0.12, "gained_by_changes_of_spin_state_eV": 0.04, "drift_of_the_total_energy_%_of_the_kick": 6.9}, {"kick_eV": 6.29, "outcome": "F₃Si leaves", "after_fs": 168, "steps_calculated": 114, "highest_rise_Å": 2.79, "kinetic_energy_along_the_normal_eV": 0.85, "binding_that_remains_eV": 0.06, "spare_eV": 0.73, "gained_by_changes_of_spin_state_eV": 0.02, "drift_of_the_total_energy_%_of_the_kick": 3.7}, {"kick_eV": 7.001, "outcome": "F₃Si leaves", "after_fs": 152, "steps_calculated": 104, "highest_rise_Å": 2.8, "drift_of_the_total_energy_%_of_the_kick": 3.4}, {"kick_eV": 9.102, "outcome": "F, with SiF₂ behind it, leaves", "after_fs": 97, "steps_calculated": 76, "highest_rise_Å": 4.54, "kinetic_energy_along_the_normal_eV": 1.76, "binding_that_remains_eV": 0.76, "spare_eV": 0.9, "gained_by_changes_of_spin_state_eV": 0.02, "drift_of_the_total_energy_%_of_the_kick": 1.1}, {"kick_eV": 9.603, "outcome": "F leaves", "after_fs": 69, "steps_calculated": 52, "highest_rise_Å": 4.06, "kinetic_energy_along_the_normal_eV": 1.63, "binding_that_remains_eV": 0.74, "spare_eV": 0.83, "gained_by_changes_of_spin_state_eV": 0.07, "drift_of_the_total_energy_%_of_the_kick": 0.7}], "the_slowest_flight_that_left": {"about": "In r²SCAN, after the kick of 5.077 eV. The rise, the kinetic energy and the pull are along the normal, for the centre of mass of the kicked atoms with any ligands that hung on them, less any that have broken away. Their moment is that within the PAW spheres, which hold only part of it.", "columns": ["fs", "rise_Å", "kinetic_energy_eV", "the_cell's_potential_energy_eV", "pull_back_eV_per_Å", "moment_μB"], "rows": [[7.81, 0.53, 3.85, 1.12, 3.65, 0.0], [16.73, 1.01, 1.96, 2.33, 4.04, 0.0], [51.23, 1.52, 0.58, 3.19, -8.42, 0.0], [67.73, 2.0, 0.32, 3.33, 3.78, 0.0], [148.73, 2.51, 0.9, 2.8, 0.25, 0.05], [282.23, 3.01, 0.01, 3.8, 3.17, 0.08]], "hardest_pull_eV_per_Å": 4.32, "at_a_rise_of_Å": 1.45, "as_F₃Si_comes_clear": {"angle_from_the_normal_deg": 29, "kinetic_energy_of_its_sideways_motion_eV": 0.07, "kinetic_energy_of_its_rotation_and_vibration_eV": 0.85, "kinetic_energy_of_the_slab_eV": 0.24, "largest_move_of_an_atom_of_the_slab_Å": 0.48}}, "least_energy_of_a_particle_that_could_give_the_kick": {"about": "By the kinematics of one elastic head-on collision, from the r²SCAN threshold. They hold only for one direct hit from behind the atom, as by an electron that has crossed a thin foil, and aren't thresholds for a plasma's ions.", "an_ion_eV": {"He": 8.66, "Ne": 4.98, "Ar": 5.7, "Kr": 8.26, "Xe": 11.3}, "an_electron_keV": 41.4}, "tests_of_the_method": {"The frozen removal energy in r²SCAN on a Γ-centred 3×3 mesh": {"eV": 6.65, "difference_eV": 0.0, "difference_%": 0.0}, "The frozen removal energy in r²SCAN with harder or semicore PAW files at 600 eV": {"eV": 6.67, "difference_eV": 0.02, "difference_%": 0.3}}, "structure": {"about": "In Å, with atoms counted from 0.", "cell": [[10.872, 0.0, 0.0], [0.0, 10.872, 0.0], [0.0, 0.0, 24.7]], "symbols": ["Si", "Si", "Si", "Si", "Si", "Si", "Si", "Si", "Si", "Si", "Si", "Si", "Si", "Si", "Si", "Si", "H", "H", "H", "H", "H", "H", "H", "H", "H", "H", "H", "H", "H", "H", "H", "H", "Si", "Si", "Si", "Si", "Si", "Si", "Si", "Si", "Si", "Si", "Si", "Si", "Si", "Si", "Si", "Si", "Si", "Si", "Si", "Si", "Si", "Si", "Si", "Si", "Si", "Si", "Si", "Si", "Si", "Si", "Si", "Si", "Si", "Si", "Si", "Si", "Si", "Si", "Si", "Si", "H", "H", "H", "H", "H", "F", "F", "H", "F", "H", "H", "H", "H", "H"], "positions": [[5.436, 5.436, 2.928], [8.154, 8.154, 2.928], [5.436, 0.0, 2.928], [8.154, 2.718, 2.928], [0.0, 5.436, 2.928], [2.718, 8.154, 2.928], [0.0, 0.0, 2.928], [2.718, 2.718, 2.928], [9.513, 6.795, 4.287], [1.359, 9.513, 4.287], [9.513, 1.359, 4.287], [1.359, 4.077, 4.287], [4.077, 6.795, 4.287], [6.795, 9.513, 4.287], [4.077, 1.359, 4.287], [6.795, 4.077, 4.287], [4.63, 4.63, 2.006], [6.242, 6.242, 2.006], [7.348, 7.348, 2.006], [8.959, 8.959, 2.006], [4.632, 10.068, 2.0], [6.239, 0.804, 2.0], [7.35, 1.914, 2.0], [8.957, 3.522, 2.0], [0.804, 6.239, 2.0], [10.068, 4.632, 2.0], [3.522, 8.957, 2.0], [1.914, 7.35, 2.0], [0.806, 0.806, 2.006], [10.066, 10.066, 2.006], [1.912, 1.912, 2.006], [3.524, 3.524, 2.006], [8.173, 5.432, 5.651], [-0.003, 8.137, 5.652], [8.142, -0.008, 5.665], [10.856, 2.73, 5.641], [2.691, 5.46, 5.62], [5.45, 8.169, 5.648], [2.722, 10.857, 5.638], [5.455, 2.708, 5.637], [1.363, 6.801, 7.04], [4.096, 9.524, 7.025], [1.322, 1.33, 6.951], [4.054, 4.085, 6.904], [6.829, 6.812, 6.989], [9.471, 9.447, 7.011], [6.81, 1.376, 7.054], [9.522, 4.086, 7.052], [0.057, 5.4, 8.438], [2.736, 8.17, 8.393], [-0.062, -0.027, 8.292], [2.718, 2.703, 8.222], [5.394, 5.469, 8.216], [8.155, 8.102, 8.473], [5.432, 0.024, 8.419], [8.172, 2.74, 8.448], [4.101, 6.746, 9.702], [6.782, 9.515, 9.774], [4.037, 1.461, 9.705], [6.65, 4.124, 9.625], [9.663, 6.815, 9.837], [1.388, 9.637, 9.662], [9.565, 1.325, 9.754], [1.456, 3.978, 9.719], [3.218, 4.939, 10.938], [5.336, 8.197, 11.066], [2.266, 0.535, 10.919], [4.927, 3.251, 10.939], [9.145, 5.54, 11.744], [11.179, 8.145, 11.045], [8.069, 10.974, 11.089], [0.536, 2.197, 10.953], [8.756, 10.25, 12.188], [7.134, 11.952, 11.71], [10.493, 8.751, 12.213], [5.327, 2.876, 12.323], [6.072, 7.471, 12.127], [10.449, 5.627, 12.664], [7.967, 6.059, 12.675], [7.334, 5.216, 10.374], [-1.924, 3.957, 11.624], [12.239, 7.24, 11.561], [4.352, 9.099, 11.728], [2.839, 5.298, 12.332], [0.23, 2.55, 12.364], [2.624, 0.13, 12.307]], "held_atoms": [0, 1, 2, 3, 4, 5, 6, 7, 8, 9, 10, 11, 12, 13, 14, 15, 16, 17, 18, 19, 20, 21, 22, 23, 24, 25, 26, 27, 28, 29, 30, 31], "kicked_atoms": [78], "direction_of_the_kick": [0, 0, 1], "moves_of_over_0.2_Å_by_the_end_of_the_trial_at_5.077_eV": {"Si 68": [1.09, -0.03, 3.31], "Si 69": [-0.17, -0.08, 0.09], "H 74": [-0.2, -0.01, 0.03], "H 76": [0.3, -0.22, -0.28], "F 77": [0.86, -1.48, 2.4], "F 78": [3.39, 0.25, 2.85], "H 79": [0.29, -0.36, 0.14], "F 80": [0.03, 1.29, 4.18], "H 81": [-0.25, -0.13, 0.15], "H 82": [0.25, -0.23, 0.23]}}, "run_times": ["r²SCAN relaxation in VASP (86 atoms): 372 s on 32 vCPUs (Intel Xeon).", "single point in VASP (r²SCAN), 12 runs (82 to 86 atoms): 59 to 451 s each on 32 vCPUs (AMD EPYC, Intel Xeon).", "single points of a free atom or molecule in VASP, in several spin states (r²SCAN), 6 runs (1 to 4 atoms): 45 to 84 s each on 16 vCPUs (AMD EPYC, Intel Xeon).", "a leg of a r²SCAN trajectory in VASP, 22 runs (86 atoms): 1,314 to 4,960 s each on 32 vCPUs (AMD EPYC, Intel Xeon).", "single points in VASP (r²SCAN, r²SCAN+rVV10, PBEsol, RPBE), 2 runs (85 to 86 atoms): 140 to 220 s each on 32 vCPUs (AMD EPYC, Intel Xeon).", "single points of a free atom or molecule in VASP, in several spin states (r²SCAN, r²SCAN+rVV10, PBEsol, RPBE) (1 atoms): 59 s on 16 vCPUs (AMD EPYC).", "r²SCAN single point in VASP, with Bader's charges by critic2 (86 atoms): 120 s on 32 vCPUs (AMD EPYC).", "single points in VASP (r²SCAN, HSE06), 2 runs (85 to 86 atoms): 586 to 1,124 s each on 32 vCPUs (AMD EPYC, Intel Xeon).", "single points of a free atom or molecule in VASP, in several spin states (r²SCAN, HSE06) (1 atoms): 47 s on 16 vCPUs (AMD EPYC)."]}